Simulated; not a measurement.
{"formula": "Pt6ZnBi", "space_group": "P4/mmm", "property": "plasma frequency and Fermi velocity", "method": {"name": "r²SCAN", "program": "The DFT code and BoltzTraP2 26.3.1", "known_error": "In our tests on 28 metals, its plasma frequencies missed the measured ones by 13% in the median and were mostly too high, most of all in the magnets Fe and FeSn, at 1.7 and 2.6 times the measured."}, "notes": ["BoltzTraP2 interpolated the bands from 369 irreducible k-points. The sums over the Fermi surface are at 300 K, without spin–orbit coupling. The plasma frequency is Drude's, unscreened. All electrons are taken to have one mean free path λ, which isn't calculated. Correlations that make electrons heavier are left out."], "structure": {"cell": {"a": 4.007, "c": 8.044}, "sites": [["Pt", "1a", 0, 0, 0], ["Pt", "1b", 0, 0, 0.5], ["Pt", "4i", 0, 0.5, 0.2314], ["Zn", "1c", 0.5, 0.5, 0], ["Bi", "1d", 0.5, 0.5, 0.5]], "relaxed_in": "r²SCAN", "starting_structure": "a calculated one from the Alexandria database"}, "values": {"plasma_frequency_eV": 2.77, "rms_fermi_velocity_1e5_m_per_s": 3.1, "resistivity_times_mean_free_path_1e-16_ohm_m2": 21.3, "lowest_plasma_frequency_eV": 2.64, "highest_plasma_frequency_eV": 2.83, "resistivity_times_mean_free_path_along_best_axis_1e-16_ohm_m2": 20.3, "resistivity_times_mean_free_path_along_worst_axis_1e-16_ohm_m2": 23.5}, "ground_state": {"method": "r²SCAN", "program": "dft", "energy_above_hull_meV_per_atom": 45, "magnetic_order": "none"}, "notes_on_the_results": {"notes": ["The plasma frequency is 2.83 eV in the ab plane and 2.64 along c, with a root mean square of 2.77. On their own k-mesh, these sums have 0.49 states per eV and atom at the Fermi level.", "The resistivity times λ is 20.3 × 10⁻¹⁶ Ω m² in the ab plane and 23.5 along c, with a harmonic mean of 21.3."]}, "run_times": {"this_property": ["r²SCAN single point with band energies, 2 runs (8 atoms, 384 k-points): 17 s (bands at 65 k-points) and 24 s (bands at 160 k-points) on 4 vCPUs (AMD EPYC).", "r²SCAN single point with band energies, 3 runs (8 atoms, 384 k-points): from 9 s (bands at 369 k-points) to 17 s (bands at 320 k-points) on 16 vCPUs (AMD EPYC), summing to 42 s.", "BoltzTraP2, band interpolation and Boltzmann transport, 3 runs (8 atoms, 7 bands): from 4 s (65 irreducible k-points) to 4 s (369 irreducible k-points) on 4 vCPUs (AMD EPYC), summing to 12 s.", "Together these used 15 vCPU-minutes."]}}